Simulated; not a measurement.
{"formula": "Cd3ZnTe4", "space_group": "P-43m", "property": "point defect", "of": {"defect": "V on Zn's site"}, "method": {"name": "HSE06 supercell at one k-point, with the atoms relaxed from where r²SCAN+rVV10 left them after a search in PBEsol, and corrected for its size, with r²SCAN+rVV10's changes of energy in a larger supercell of 96 atoms", "program": "VASP 6.6.1, with our DFT code for the band gap and the permittivities, and pydefect 0.10.1 for the correction", "known_error": "Twelve levels of V to Ni in five semiconductors, none an oxide or halide, lay 0.2 eV too near the valence band on average and up to 0.75; those tests had no larger supercell and no relaxation in the hybrid."}, "notes": ["Charges from +3 to −3 were calculated, in a supercell of 48 atoms whose images lie 11.1 Å apart. There, at one mean-value k-point, away from Γ, VASP relaxed 36 defect structures with PBEsol, and then, with r²SCAN+rVV10, the best at each charge that the defect held. A relaxation stops, often at its first step in the second functional, once it is predicted to gain under 4 meV more in the first or 8 meV in the second, and that gain is counted. One that runs out of steps may have up to 50 meV left. The size correction (after Kumagai and Oba) uses a static permittivity of 10.5.", "Where V has a partly filled d or f shell, its levels are less sure, since its starting structures and spins come from semilocal functionals, and a hybrid too can misplace such a shell.", "Only the nearest neighbours are listed, so longer bonds may be left out.", "The remaining notes are on the crystal's structure and ground state.", "The gap in r²SCAN+rVV10 is typically 20 to 30% too narrow, by our tests.", "With spin–orbit coupling a gap in r²SCAN+rVV10 is usually too narrow, so it needn't be nearer the real one than the gap without."], "caution": "Some of these results are doubtful; see the notes after them.", "structure": {"cell": {"a": 6.406}, "sites": [["Cd", "3c", 0, 0.5, 0.5], ["Zn", "1a", 0, 0, 0], ["Te", "4e", 0.2393, 0.2393, 0.2393]], "relaxed_in": "r²SCAN+rVV10", "starting_structure": "an ordered model of a disordered alloy, made by putting other elements into a structure from the Materials Project or the Crystallography Open Database and relaxing it with the learned potential PET-OMat"}, "values": {"host_band_gap_eV": 1.71, "stable_charges": [1, 0], "transition_levels": [{"charges": "+1/0", "above_valence_band_eV": 0.63, "below_conduction_band_eV": 1.08}], "capture_of_a_carrier": {"charge_before": 1, "captures": "electron", "zero_phonon_line_eV": 1.08, "relaxation_energy_eV": 0.31, "mean_phonon_energy_meV": 16, "huang_rhys_factor": 19.1, "classical_barrier_to_nonradiative_capture_eV": 0.48, "emission_peak_if_radiative_eV": 0.77, "emission_width_at_300_K_eV": 0.3}}, "ground_state": {"method": "r²SCAN+rVV10", "program": "our DFT code", "energy_above_hull_meV_per_atom": 8, "magnetic_order": "none"}, "notes_on_the_results": {"notes": ["VASP then relaxed the perfect cell and eight of the defect's structures in HSE06, on the same lattice but without dispersion forces. The perfect cell's atoms moved by up to 0.01 Å, which gained 0.01 eV, and the defect's structures were given the same moves beforehand. The valence-band top is the perfect cell's highest level, moved by r²SCAN's step from its k-point to the true top, and the gap of 1.7 eV is HSE06's by our DFT code. These values leave out spin–orbit coupling, which narrows the ground state's gap by 0.26 eV.", "With r²SCAN+rVV10, VASP also relaxed the states that are stable or nearly so in a larger supercell, of 96 atoms whose images lie 15.7 Å apart, and corrected them likewise. That changed their energies by −0.07 eV at +1 and −0.02 eV at 0. HSE06 wasn't run in that cell, and its energies at those charges are given the same changes.", "As the Fermi level rises through the gap, the defect's charge goes from +1 to 0. (+1/0) lies 0.63 eV above the valence-band top and 1.08 eV below the conduction-band bottom. No negative state was found to be stable in the gap.", "Counting from the valence-band top, the study from r²SCAN+rVV10's energies, in the same gap, has (+1/0) at 0.85 eV.", "At a charge of +1, with two unpaired electrons and 89% of the atoms' spin on one V, it has 4 Te at 2.66 Å, where Zn had 4 Te at 2.66 Å. At a charge of 0, with three unpaired electrons and 94% of the atoms' spin on one V, it has 4 Te at 2.75 Å, where Zn had 4 Te at 2.66 Å.", "In HSE06 some of the charge is in a band at a charge of +2, so that state is left out.", "The defect's own relaxation in HSE06 gained 0.03 eV at +3, 0.01 eV at +1, 0.00 eV at 0, 0.01 eV at −1, 0.01 eV at −2 and 0.03 eV at −3.", "At a charge of +1 the defect can capture an electron from the conduction-band bottom, which frees 1.08 eV. The atoms then move, by 4.6 amu^½ Å in mass-weighted distance, and give 0.31 eV to phonons, so the emission peaks at 0.77 eV. Of that relaxation, 0.06 eV is the correction for the cell's size, mostly for the ions' polarisation beyond it. The motion and its forces are only those within the cell. By the forces that set off that motion, the phonons' mean energy is 16 meV, and so the Huang–Rhys factor is 19. That makes the band 0.17 eV wide at half its height in the cold, and 0.30 eV at 300 K. The two states' parabolas cross 0.48 eV up, which is the classical barrier to capture without light. Any error in HSE06's gap passes into these energies. Stiff modes rule the phonons' mean energy, so the Huang–Rhys factor is a lower bound. This isn't the light of a transition within V's own d or f shells, which wasn't calculated. In our one test, HSE06 put the emission of C in GaN 0.6 eV too low."]}, "run_times": {"this_property": ["Our DFT code, r²SCAN single point, 2 runs (8 atoms): 6 s (32 k-points) and 8 s (128 k-points) on 4 vCPUs (AMD EPYC).", "Our DFT code, r²SCAN single point with band energies, 3 runs (8 atoms): from 8 s (32 k-points, bands at 19 k-points) to 10 s (5×5×5 k-mesh, bands at 4 k-points) on 4 vCPUs (AMD EPYC), summing to 26 s.", "Our DFT code, HSE06 single point with band energies (8 atoms, 54 k-points, bands at 1 k-point): 37 s on 16 vCPUs (AMD EPYC).", "Our DFT code, r²SCAN DFPT Γ-point phonons, permittivity and Born charges with their ground state (8 atoms, 5×5×5 k-mesh, 7×7×7 k-mesh for the density and further k-points of its own for the field's response): 77 s on 16 vCPUs (AMD EPYC).", "pydefect, finite-size charge corrections, 48 runs: 2 to 4 s each on 4 vCPUs, summing to 1.8 min.", "Its runs, timed or not, include those on the perfect crystal, and the semilocal search for the defect's structures."]}}